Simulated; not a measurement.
{"formula": "IrPd4Pt15", "space_group": "P4/mmm", "property": "orbital make-up of the electronic states", "method": {"name": "r²SCAN, with Löwdin's projections of the states", "program": "our DFT code", "known_error": "In our tests on 61 crystals, our DFT code and VASP agreed within 0.05 eV on a centre and 1 point on a share nine times in ten, but another choice of orbitals often changes a share by 10 to 60% of itself, and typically moves a centre by 0.1 eV, or by 0.3 for an early metal's d and 0.7 for a metal's p."}, "notes": ["Our DFT code projects the states on free atoms' orbitals, made orthogonal by Löwdin's method, and our own script averages over energy, so counts and shares are approximate.", "A shell's centre is the mean energy of the middle 80% of its filled states, over all its element's atoms, and its marks are the means around their 10% and 90% points. Its count includes its share of the bonds, so a formally empty shell has one too.", "Energies are from the Fermi level, and states are counted down to −12 eV. A shell may have gaps between its marks, so its centre is a mean and needn't be a level. Weight in a distant band can pull a mark far out, and the centre too.", "Densities of states are of both spins, and are converged to about 5%, except beside narrow peaks and in dips. Those at the Fermi level are averaged over about 0.1 eV, so beside a steep edge they take in its tail.", "The rest of the states lies in shells that aren't named, such as most elements' outer s, or in no orbital, as between the atoms. Most metals' empty p shells aren't projected on, so their neighbours' counts and shares take in part of that weight.", "These states are calculated without spin–orbit coupling, which would split Ir 5d and Pt 5d.", "The remaining notes are on the crystal's structure and ground state.", "r²SCAN can give a metal moments that are too large, or that the real one lacks, and can choose the wrong order."], "caution": "The crystal's structure or ground state is in some doubt; see the notes after the results.", "values": {"filled_shells": {"Ir 5d": {"electrons_per_atom": 7.9, "centre_eV": -3.29, "lower_mark_eV": -6.4, "upper_mark_eV": -0.5}, "Pd 4d": {"electrons_per_atom": 9.2, "centre_eV": -2.86, "lower_mark_eV": -5.6, "upper_mark_eV": -0.5}, "Pt 5d": {"electrons_per_atom": 8.9, "centre_eV": -3.39, "lower_mark_eV": -6.0, "upper_mark_eV": -0.6}}, "states_at_the_fermi_level_per_eV_per_atom": 1.64, "mean_states_per_eV_per_atom_in_ranges_from_the_fermi_level": {"−1.5 to 0 eV": 1.34, "−0.3 to 0 eV": 1.73, "0 to 0.3 eV": 1.37, "0 to 1.5 eV": 0.58}, "shares_at_the_fermi_level_percent": {"Pt 5d": 71, "Pd 4d": 18, "Ir 5d": 7, "the rest": 4}, "states_at_the_fermi_level_per_eV_per_atom_of_its_element": {"Ir 5d": 2.16, "Pd 4d": 1.52, "Pt 5d": 1.55}}, "structure": {"cell": {"a": 3.93, "c": 19.608}, "sites": [["Ir", "1a", 0, 0, 0], ["Pd", "2g", 0, 0, 0.1982], ["Pd", "2g", 0, 0, 0.4002], ["Pt", "1c", 0.5, 0.5, 0], ["Pt", "2e", 0, 0.5, 0.5], ["Pt", "2h", 0.5, 0.5, 0.2001], ["Pt", "2h", 0.5, 0.5, 0.3995], ["Pt", "4i", 0, 0.5, 0.0984], ["Pt", "4i", 0, 0.5, 0.2996]], "relaxed_in": "r²SCAN", "starting_structure": "a calculated one from the Alexandria database"}, "ground_state": {"method": "r²SCAN", "program": "our DFT code", "energy_above_hull_meV_per_atom": 16, "magnetic_order": "ferromagnetic"}, "notes_on_the_results": {"notes": ["Within 1.5 eV of the Fermi level the density of states, per eV and atom and averaged over about 0.1 eV, is highest (1.74) at −0.10 eV. Within 1.5 eV of the Fermi level it is lowest (0.21) at +1.25 eV.", "The remaining notes are on the crystal's structure and ground state.", "The moments vanish in a run with spin–orbit coupling, so the magnetic order that is given may exist only without it."]}, "run_times": {"this_property": ["Our DFT code, r²SCAN single point with density of states, 2 runs (20 atoms, 1,156-point k-mesh for the density of states, spin-polarised): 2.4 min (243 k-points) and 4.0 min (588 k-points) on 16 vCPUs (Intel Xeon)."]}}